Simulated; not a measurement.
{"formula": "RbKZn2As2", "space_group": "P-3m1", "property": "refractive index and optical absorption", "method": {"name": "r²SCAN+rVV10 by independent particles, moved to HSE06's gap, without excitons, local fields, phonons or spin–orbit coupling", "program": "dft", "known_error": "In our tests on 54 crystals with direct gaps over 1.2 eV, it missed the refractive index measured below the gap by 3% on average, while Abbe numbers were about a quarter too high, and absorption near the edge was often only half the measured."}, "notes": ["The onsets share the error of HSE06's gap. In our tests on 150 semiconductors to which it gave 1 to 4 eV, HSE06 missed the measured gap by 0.3 eV on average, and was up to about 1 eV too narrow in ionic ones."], "caution": "Some of these results are doubtful; see the notes after them.", "structure": {"cell": {"a": 4.207, "c": 10.465}, "sites": [["Rb", "1a", 0, 0, 0], ["K", "1b", 0, 0, 0.5], ["Zn", "2d", "1/3", "2/3", 0.2596], ["As", "2d", "1/3", "2/3", 0.7414]], "relaxed_in": "r²SCAN+rVV10", "starting_structure": "a calculated one from the Open Quantum Materials Database"}, "values": {"refractive_index_at_long_wavelengths": 2.81, "electronic_permittivity": 7.87, "refractive_index_at_589_nm": 3.02, "refractive_index_at_589_nm_by_polarisation": {"across c": 3.31, "along c": 2.37}, "birefringence_at_long_wavelengths": 0.863, "birefringence_at_589_nm": 0.943, "abbe_number": null, "onset_of_direct_absorption_at_1_per_μm_eV": 1.18, "onset_above_band_gap_eV": 0.02, "onset_of_direct_absorption_at_10_per_μm_eV": 1.9, "direct_absorption_at_589_nm_per_μm": 12, "efficiency_of_an_ideal_solar_cell_0.5_μm_thick_by_direct_absorption_percent": 32.0}, "ground_state": {"method": "r²SCAN+rVV10", "program": "dft", "energy_above_hull_meV_per_atom": 0, "magnetic_order": "none"}, "notes_on_the_results": {"notes": ["Every transition is moved up by 0.36 eV, which makes the least direct gap 1.16 eV, as in HSE06. That is also its band gap.", "The transition across r²SCAN+rVV10's least direct gap, at Γ, is allowed: its Kane energy 2|p|²/m is 7.89 eV, as a mean over polarisations (12 across c and 0.00 along c). That is summed over the 2 transitions within about 0.03 eV of the lowest.", "Some polarisation reaches 1 per μm at 1.17 eV, and at 2.76 eV all of them do, a spread of 1.59 eV. By axis, it is first reached at 1.17 eV across c and 2.76 eV along c.", "Up to 8 eV, the mean ε₂, smoothed by 0.1 eV, has peaks of 3.4 at 2.0 eV, 8.3 at 2.9 eV, 12 at 3.9 eV and 6.3 at 6.7 eV.", "Light of 589 nm lies above the direct gap, so the index there is the real part of a complex one, which we haven't tested and which can change fast with the wavelength. The mean index rises by 0.2009 from 656 to 486 nm, for an Abbe number of 10.1, which doesn't count, since the crystal absorbs at or near those wavelengths.", "Sunlight (AM1.5G) offers 42.2 mA/cm² above the band gap of 1.16 eV, of which a film 500 nm thick on a mirror, with no reflection at its front, absorbs 40.3. With only the radiative loss of a perfect absorber with that gap, a film's efficiency would be 32.0%.", "Spin–orbit coupling, which is left out, narrows the band gap by 0.08 eV, and may move the onsets by as much.", "The remaining notes are on the crystal's structure and ground state.", "At its size, the gap in r²SCAN+rVV10 is typically 20 to 40% too narrow, by our tests, and can be under half the real one."]}, "run_times": {"this_property": ["HSE06 single point with band energies (6 atoms, 144 k-points, bands at 1 k-point): 14 s on 16 vCPUs (Intel Xeon).", "r²SCAN+rVV10 single point with independent-particle optics (6 atoms, 243 k-points, 66 bands, k·p interpolation between the k-points): 19 s on 4 vCPUs (AMD EPYC).", "r²SCAN+rVV10 single point with independent-particle optics (6 atoms, 243 k-points, 1 k-point for the optics, 10 empty bands): 14 s on 4 vCPUs (Intel Xeon).", "Together these used 5.9 vCPU-minutes."]}}